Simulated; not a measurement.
{"series": "SiH4* + F* → SiH3* + HF* on TaSi₂(10-12)", "what_changes": "the layer that covers the face", "about": "These values are gathered from the members' own records, and the series may have further members that aren't given here. A pair of members is compared in the methods that have both. The methods disagree on it if two put it in opposite orders, each by more than any stated margin, and it's otherwise too close to tell if one is within that margin. Signs are counted likewise. A percentage is null where the mean size is within the margin. Agreement between methods doesn't show that they're right.", "quantities": [{"quantity": "the top above the reactants, in eV", "methods_and_checks": ["Plane-wave PAW DFT. rev-vdW-DF2 made the structures and vibrations, from starts that learned potentials proposed, and r²SCAN+rVV10, optB88-vdW and RPBE are single points on those structures. optB88-vdW is close kin to rev-vdW-DF2, so their agreement shows little. RPBE has no dispersion, so it binds large fragments too weakly, to the slab and to each other. A star marks what is adsorbed. Energies are electronic, with no zero-point energy unless they say so. PET-MAD ran with D3 dispersion. A covered cell keeps its whole layer, and no barrier to getting through that is counted. Against 15 barriers of small molecules on Ru, Rh, Ir and NiAl, derived from measurements (three are those of functionals that match molecular beams, one of them RPBE), the mean absolute error was 0.41 eV (46% of the mean size) in rev-vdW-DF2, 0.50 (55%) in r²SCAN+rVV10, 0.35 (39%) in optB88-vdW and 0.16 (18%) in RPBE. On average rev-vdW-DF2 put the 7 from the gas 0.56 eV (77%) too low, the 5 splittings on the surface 0.29 eV (31%) too low and the 3 recombinations 0.28 eV (22%) too high. In rev-vdW-DF2, 29 differences between them of over 0.2 eV (0.87 on average) were 58% off, and 86% had the right sign. So rev-vdW-DF2 missed our pass mark (0.2 eV and 25%, with differences under 50% off and 85% right in sign). RPBE met it. Trends between faces are barely tested. No measured case had a halogen, a precursor or a large ligand, or was on Mo or a silicide. That check is of clean faces. Among spectators only two values were checked, water's binding among O on Ru and CO's barrier to burning among O on Rh (with 0.44 of a layer, against the measured 0.5), and the mean absolute error was 0.18 eV (20% of the mean size) in rev-vdW-DF2, 0.33 (37%) in r²SCAN+rVV10, 0.18 (21%) in optB88-vdW and 0.27 (30%) in RPBE. These are too few for a pass."], "members": [{"member": "none", "rev-vdW-DF2": 1.59, "r²SCAN+rVV10": 1.7, "optB88-vdW": 1.64, "RPBE": 1.81}, {"member": "F*, 24 in the cell, or 15.7 a nm²", "note": "Its own record lists doubts. ", "rev-vdW-DF2": 2.99, "r²SCAN+rVV10": 3.29, "optB88-vdW": 3.1, "RPBE": 3.22}], "agreement": {"margin": 0.05, "all methods but RPBE": {"on_each_member's_sign": {"agree": 2, "disagree": 0}, "on_each_pair's_order": {"agree": 1, "disagree": 0}}, "all methods": {"on_each_member's_sign": {"agree": 2, "disagree": 0}, "on_each_pair's_order": {"agree": 1, "disagree": 0}}, "r²SCAN+rVV10 against rev-vdW-DF2": {"on_each_member's_sign": {"agree": 2, "disagree": 0}, "on_each_pair's_order": {"agree": 1, "disagree": 0}, "mean_difference": 0.205, "mean_absolute_difference_as_percent_of_the_mean_size": 9.0, "mean_absolute_difference_in_changes_between_members_as_percent_of_their_mean_size": 13.6}, "optB88-vdW against rev-vdW-DF2": {"on_each_member's_sign": {"agree": 2, "disagree": 0}, "on_each_pair's_order": {"agree": 1, "disagree": 0}, "mean_difference": 0.08, "mean_absolute_difference_as_percent_of_the_mean_size": 3.5, "mean_absolute_difference_in_changes_between_members_as_percent_of_their_mean_size": 4.3}, "RPBE against rev-vdW-DF2": {"on_each_member's_sign": {"agree": 2, "disagree": 0}, "on_each_pair's_order": {"agree": 1, "disagree": 0}, "mean_difference": 0.225, "mean_absolute_difference_as_percent_of_the_mean_size": 9.8, "mean_absolute_difference_in_changes_between_members_as_percent_of_their_mean_size": 0.7}}}]}